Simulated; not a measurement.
{"formula": "AgHg2AlTe4", "space_group": "I-42m", "property": "point defect", "of": {"defect": "Li on Hg's site"}, "method": {"name": "r²SCAN+rVV10 supercell at one k-point, searched from several starting structures in PBEsol, corrected for its size, and set against HSE06's band edges", "program": "VASP 6.6.1, with our DFT code for the band edges and the permittivity, and pydefect 0.10.1 for the correction", "known_error": "Twenty-four acceptors' levels were 0.26 eV from measured ones on average, and mostly too deep; formation energies were 0.5 eV off for Schottky and Frenkel pairs, nearly all in halides, and a like calculation of neutral oxygen vacancies was 0.8 eV off."}, "notes": ["Charges from +1 to −1 were calculated, in a supercell of 48 atoms whose images lie 11.9 Å apart. There, at one mean-value k-point, away from Γ, VASP relaxed seven defect structures with PBEsol, and then, with r²SCAN+rVV10, the best at each charge that the defect held. A relaxation stops, often at its first step in the second functional, once it is predicted to gain under 4 meV more in the first or 8 meV in the second, and that gain is counted. One that runs out of steps may have up to 50 meV left. The size correction (after Kumagai and Oba) uses a static permittivity of 14.5 to 18.3 by axis.", "Only the nearest neighbours are listed, so longer bonds may be left out.", "The remaining notes are on the crystal's structure and ground state.", "The ground state's two gaps alone don't show whether spin–orbit coupling has inverted the bands.", "r²SCAN+rVV10 puts Cu's and Ag's filled d levels too high, so such a compound's gap is typically 0.6 to 1.1 eV too narrow, and can close.", "With spin–orbit coupling a gap in r²SCAN+rVV10 is usually too narrow, unless the bands are inverted, so it needn't be nearer the real one than the gap without."], "values": {"host_band_gap_eV": 0.97, "stable_charges": [0, -1], "transition_levels": [{"charges": "0/-1", "above_valence_band_eV": 0.02, "below_conduction_band_eV": 0.95, "kind": "shallow acceptor"}], "formation_energy_with_fermi_level_at_valence_band_top_eV": {"0": 0.67, "-1": 0.69}, "formation_energy_with_fermi_level_in_mid_gap_eV": 0.21, "growth_for_these_energies": {"favours_the_defect": "most", "chemical_potentials_from_elements_at_0_K_eV": {"Li": -1.84, "Hg": -0.32}, "in_equilibrium_with": ["elemental Te", "solid HgTe from the Materials Project", "solid AgAlTe₂ from the Materials Project", "solid Ag₂Te from the Materials Project", "solid LiAlTe₂ from the Materials Project"]}}, "structure": {"cell": {"a": 6.433, "c": 12.531}, "sites": [["Ag", "2a", 0, 0, 0], ["Hg", "4d", 0, 0.5, 0.25], ["Al", "2b", 0, 0, 0.5], ["Te", "8i", 0.2401, 0.2401, 0.3834]], "relaxed_in": "r²SCAN+rVV10", "starting_structure": "a calculated one from the Alexandria database"}, "ground_state": {"method": "r²SCAN+rVV10", "program": "our DFT code", "energy_above_hull_meV_per_atom": 2, "magnetic_order": "none"}, "notes_on_the_results": {"notes": ["Aligned by the mean electrostatic potential, HSE06's valence-band top lies 0.25 eV below r²SCAN+rVV10's, and its conduction-band bottom 0.19 eV above r²SCAN+rVV10's, whose gap is 0.53 eV with the supercell's settings. These values leave out spin–orbit coupling, which narrows the ground state's gap by 0.21 eV. Unless it is said below, a deep level stays put while those edges move, so its depth changes by that edge's shift.", "The level (0/−1) is shallow: no deeper state of its hole was found by a search that began in PBEsol, and a hydrogen-like model with a calculated band mass of 0.48 free-electron masses binds it by roughly 0.023 eV.", "At a charge of −1, it has 4 Te at 2.72 Å, where Hg had 4 Te at 2.82 Å.", "These energies put the crystal 2 meV per atom above its competing phases of other formulas, which is within the functional's error, so it is taken as level with them, which narrows the chemical potentials' range or fixes them.", "With the Fermi level less than 0.28 eV below the conduction-band bottom its energy is below zero, so it would form until it had pushed the Fermi level back."]}, "run_times": {"this_property": ["Our DFT code, r²SCAN single point, 2 runs (8 atoms): 5 s (32 k-points) and 15 s (147 k-points) on 4 vCPUs (AMD EPYC).", "Our DFT code, r²SCAN single point with band energies, 3 runs (8 atoms): from 11 s (75 k-points, bands at 4 k-points) to 24 s (5×5×5 k-mesh, bands at 61 k-points) on 4 vCPUs (AMD EPYC), summing to 50 s.", "Our DFT code, HSE06 single point with band energies (8 atoms, 75 k-points, bands at 2 k-points): 68 s on 16 vCPUs (AMD EPYC).", "Our DFT code, HSE06 single point (8 atoms, 75 k-points): 53 s on 16 vCPUs (AMD EPYC).", "Our DFT code, r²SCAN DFPT Γ-point phonons, permittivity and Born charges with their ground state (8 atoms, 147 k-points, further k-points of its own for the field's response): 84 s on 16 vCPUs (AMD EPYC).", "pydefect, finite-size charge corrections, 6 runs: 2 to 3 s each on 4 vCPUs (AMD EPYC), summing to 13 s.", "Its runs, timed or not, include those on the perfect crystal, and any on an element, but not those behind its hull of competing phases."]}}